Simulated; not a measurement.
{"formula": "MnZrNbO6", "space_group": "P4_2nm", "property": "lattice thermal conductivity", "of": {"temperature_K": 300}, "method": {"name": "harmonic phonons by finite displacements in r²SCAN+U", "program": "Our DFT code for the forces and phonopy 4.13 for the interpolation, with our own scripts for the force constants and sums", "known_error": "In our tests of r²SCAN, 11 of 136 crystals with a measured structure had an imaginary mode, and in 7 crystals whose lowest mode was at 20i to 73i cm⁻¹, VASP's lay within 9 cm⁻¹ of it."}, "notes": ["Its magnetic state has less symmetry than its space group, as has any distortion that comes with it, which can split modes, and where it makes two kinds of one named point, the softer is listed.", "The remaining notes are on the crystal's structure and ground state.", "In our tests on oxides, the gap in r²SCAN with a U missed measured ones by 0.5 eV on average, and was about as often too wide as too narrow.", "r²SCAN+U can choose the wrong magnetic order, or give one to a crystal that really has none."], "caution": "Some of these results are doubtful; see the notes after them.", "values": {"conductivity_W_per_m_K": null}, "structure": {"cell": {"a": 4.797, "c": 9.214}, "sites": [["Mn", "2a", 0, 0, 0], ["Zr", "2a", 0, 0, 0.3322], ["Nb", "2a", 0, 0, 0.6651], ["O", "4c", 0.1869, 0.1869, 0.8386], ["O", "4c", 0.1896, 0.1896, 0.5119], ["O", "4c", 0.1986, 0.1986, 0.1613]], "relaxed_in": "r²SCAN+U (U = 1.7 eV on Mn)", "starting_structure": "a calculated one from the Alexandria database"}, "ground_state": {"method": "r²SCAN+U", "program": "our DFT code", "energy_above_hull_meV_per_atom": 55, "magnetic_order": "antiferromagnetic"}, "notes_on_the_results": {"notes": ["No conductivity was calculated, since the Boltzmann equation needs every phonon to be real.", "There are imaginary modes at 3 of the 8 wavevectors that were calculated. The lowest calculated mode is 72i cm⁻¹ at A. It has 37% of its kinetic energy on O, 33% on Nb and 26% on Zr, and moves the atoms mostly perpendicular to c. O moves furthest. So the crystal would distort at 0 K, unless zero-point motion prevents it. Heat can make such a structure stable, which harmonic phonons can't show."]}, "run_times": {"this_property": ["Our DFT code, r²SCAN+U single point, 245 runs (spin-polarised): from 30 s (36 atoms, 64 k-points) to 3.2 min (72 atoms, 32 k-points) on 16 vCPUs, summing to 5.6 h.", "Our DFT code, PBEsol+U single point, 2 runs (36 atoms, 24 k-points, spin-polarised): 26 to 41 s each on 4 vCPUs (AMD EPYC).", "Our DFT code, PBEsol+U single point (36 atoms, 90 k-points, spin-polarised): 27 s on 16 vCPUs (AMD EPYC).", "Our DFT code, PBEsol+U search for the lowest filling of the orbitals (36 atoms, 12 k-points, spin-polarised, light settings): 23 s on 4 vCPUs (AMD EPYC).", "Our DFT code, PBEsol+U relaxation (36 atoms, 24 k-points, spin-polarised, 7 steps): 32 s on 16 vCPUs (AMD EPYC).", "Our DFT code, PBEsol+U single point with band energies, 3 runs (36 atoms, 90 k-points, spin-polarised): from 48 s (bands at 20 k-points) to 65 s (bands at 67 k-points) on 16 vCPUs (AMD EPYC), summing to 2.7 min.", "Our DFT code, PBEsol+U DFPT permittivity and Born charges with their ground state (36 atoms, 60 k-points, further k-points of its own for the field's response, spin-polarised): 2.0 min on 16 vCPUs (AMD EPYC).", "phonopy, phonon spectrum and thermal properties from given force constants (18 atoms): 5 s on 4 vCPUs (AMD EPYC).", "phonopy, phonon density of states from given force constants (18 atoms): 3 s on 4 vCPUs (AMD EPYC).", "Together these used 91 vCPU-hours."]}}